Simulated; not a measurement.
{"material": "amorphous Al₀.₅La₀.₅O₁.₂₉N₀.₁₄ on GaN", "family": "amorphous insulators on GaN and silicon carbide", "design": {"channel": "GaN", "host": "Al", "guest": "La", "share": 0.5, "nitrogen": 0.1}, "what": "one periodic stack of amorphous Al₀.₅La₀.₅O₁.₂₉N₀.₁₄ and GaN(0001), with two interfaces", "formula": "Al23Ga120La23H18N128O66", "method": "Quenched from the melt with the learned potential PET-MAD, and partly relaxed in r²SCAN with the channel's inner planes held. The barriers use this stack's line-up, HSE06 edges for the channel, and dielectric-dependent PBE0 edges for the vibrating glass. The channel is two mirrored halves, whose backs are capped with hydrogen and face each other across a gap.", "check_against_measurements": {"summary": "Barriers for holes were compared with 18 photoemission values from three groups, mostly of simple oxides on GaN. A change of insulator within one group's values was 0.63 eV off, against 1.03 eV for predicting no change, but among the metal oxides alone it was hardly better than predicting no change. Barriers for electrons failed the same check (1.6 eV off, no better than no change), and oxynitrides, the interface's own dipole and the other properties are unchecked.", "properties": {"barrier for holes": {"bar": "missed, with an error in a change of 0.63 eV, where 0.5 was allowed and predicting no change gives 1.03", "least_change_taken_as_resolved": "0.65 eV"}}, "failed": {"barrier for electrons": "an error in a change of 1.63 eV, against a bar of 0.50 and 1.60 for predicting no change"}}, "known_limit": "Against 12 measured cases on GaN and SiC, ten of this method's conduction edges were within about 0.8 eV, as often high as low. MgO's was about 3 eV too low, and that of an oxide of Al and Ti 1.5 eV too high. So a change in the barrier for electrons between insulators was no better than predicting none.", "caveats": ["By our own rule, a cell is partly crystallised if its cations' strongest Bragg peak is over half a perfect crystal's. Glassy ones have 0.15 to 0.4 of it, and some lie between.", "The hybrid's gaps of these glasses can miss those of real films by about 2 eV either way. Silica's is 9.9 eV against a measured 8.9 (Afanas'ev and Stesmans, 2000), and MgO's barriers on GaN are 2.3 eV for holes and 0.1 for electrons, against a measured 1.2 and 2.8 (Supardan and colleagues, 2019)."], "against_photoemission": "This very pair wasn't compared. In the check's Al₂O₃ on GaN, the insulator's conduction edge over the channel's valence edge is 0.13 eV above the median of 3 series of measurements (whose values span 0.8 eV), and the barrier for holes is within 0.1 eV of the median of 2 series of measurements (whose values span 0.8 eV). In the check's Al₀.₆₄Ti₀.₃₆O₁.₆₈ on GaN, the insulator's conduction edge over the channel's valence edge is 1.55 eV above one group's measured value, and the barrier for holes is 0.66 eV above one group's measured value. In the check's La₂O₃ on GaN, the barrier for holes is 0.97 eV below one group's measured value. Nitrogen moves the valence edge, and this design may miss by another amount.", "quench_ps": 13.8, "partly_crystallised": false, "strongest_bragg_peak_of_the_cations": 0.164, "barriers_ev": {"electrons": 2.772, "holes": -0.769}, "r2scan_gap_at_one_k_point_ev": 0.349, "largest_force_left_ev_angstrom": 0.105, "structure_from_learned_potential": {"lattice_angstrom": [[9.567, 5.524, 0.0], [-9.567, 5.524, 0.0], [0.0, 0.0, 48.118]], "sites_fractional": [["Ga", 0.0062, 0.5078, 0.5837], ["Ga", 0.1713, 0.8412, 0.5869], ["Ga", 0.0078, 0.0084, 0.5841], ["Ga", 0.1708, 0.3384, 0.5827], ["Ga", 0.336, 0.6714, 0.5802], ["Ga", 0.3377, 0.1711, 0.5807], ["Ga", 0.5062, 0.5028, 0.58], ["Ga", 0.6693, 0.8355, 0.5816], ["Ga", 0.5046, 0.0062, 0.5862], ["Ga", 0.6734, 0.3364, 0.5806], ["Ga", 0.8393, 0.6743, 0.5816], ["Ga", 0.8401, 0.1717, 0.5805], ["N", 0.1702, 0.6753, 0.57], ["N", 0.3385, 0.0022, 0.5709], ["N", 0.172, 0.1742, 0.569], ["N", 0.3377, 0.5032, 0.5697], ["N", 0.5039, 0.8397, 0.57], ["N", 0.5069, 0.3368, 0.5681], ["N", 0.6714, 0.6715, 0.5685], ["N", 0.8369, 0.0018, 0.5701], ["N", 0.6702, 0.1674, 0.5695], ["N", 0.8395, 0.5058, 0.5701], ["N", 0.0071, 0.8417, 0.5705], ["N", 0.0056, 0.341, 0.5693], ["Ga", 0.1663, 0.6684, 0.5293], ["Ga", 0.3338, 0.9988, 0.5298], ["Ga", 0.1669, 0.1675, 0.5287], ["Ga", 0.3333, 0.4998, 0.5286], ["Ga", 0.5008, 0.8352, 0.5291], ["Ga", 0.5006, 0.3332, 0.528], ["Ga", 0.6677, 0.6675, 0.5282], ["Ga", 0.8343, 0.9999, 0.529], ["Ga", 0.666, 0.1655, 0.5288], ["Ga", 0.8346, 0.5009, 0.5289], ["Ga", 0.0022, 0.8353, 0.5296], ["Ga", 0.0011, 0.335, 0.5287], ["N", 0.0, 0.5, 0.5158], ["N", 0.1667, 0.8333, 0.5158], ["N", 0.0, 0.0, 0.5158], ["N", 0.1667, 0.3333, 0.5158], ["N", 0.3333, 0.6667, 0.5158], ["N", 0.3333, 0.1667, 0.5158], ["N", 0.5, 0.5, 0.5158], ["N", 0.6667, 0.8333, 0.5158], ["N", 0.5, 0.0, 0.5158], ["N", 0.6667, 0.3333, 0.5158], ["N", 0.8333, 0.6667, 0.5158], ["N", 0.8333, 0.1667, 0.5158], ["Ga", 0.0, 0.5, 0.4751], ["Ga", 0.1667, 0.8333, 0.4751], ["Ga", 0.0, 0.0, 0.4751], ["Ga", 0.1667, 0.3333, 0.4751], ["Ga", 0.3333, 0.6667, 0.4751], ["Ga", 0.3333, 0.1667, 0.4751], ["Ga", 0.5, 0.5, 0.4751], ["Ga", 0.6667, 0.8333, 0.4751], ["Ga", 0.5, 0.0, 0.4751], ["Ga", 0.6667, 0.3333, 0.4751], ["Ga", 0.8333, 0.6667, 0.4751], ["Ga", 0.8333, 0.1667, 0.4751], ["N", 0.1667, 0.6667, 0.4618], ["N", 0.3333, 1.0, 0.4618], ["N", 0.1667, 0.1667, 0.4618], ["N", 0.3333, 0.5, 0.4618], ["N", 0.5, 0.8333, 0.4618], ["N", 0.5, 0.3333, 0.4618], ["N", 0.6667, 0.6667, 0.4618], ["N", 0.8333, 1.0, 0.4618], ["N", 0.6667, 0.1667, 0.4618], ["N", 0.8333, 0.5, 0.4618], ["N", 0.0, 0.8333, 0.4618], ["N", 1.0, 0.3333, 0.4618], ["Ga", 0.1667, 0.6667, 0.4212], ["Ga", 0.3333, 1.0, 0.4212], ["Ga", 0.1667, 0.1667, 0.4212], ["Ga", 0.3333, 0.5, 0.4212], ["Ga", 0.5, 0.8333, 0.4212], ["Ga", 0.5, 0.3333, 0.4212], ["Ga", 0.6667, 0.6667, 0.4212], ["Ga", 0.8333, 1.0, 0.4212], ["Ga", 0.6667, 0.1667, 0.4212], ["Ga", 0.8333, 0.5, 0.4212], ["Ga", 0.0, 0.8333, 0.4212], ["Ga", 1.0, 0.3333, 0.4212], ["N", 0.0, 0.5, 0.4079], ["N", 0.1667, 0.8333, 0.4079], ["N", 0.0, 0.0, 0.4079], ["N", 0.1667, 0.3333, 0.4079], ["N", 0.3333, 0.6667, 0.4079], ["N", 0.3333, 0.1667, 0.4079], ["N", 0.5, 0.5, 0.4079], ["N", 0.6667, 0.8333, 0.4079], ["N", 0.5, 0.0, 0.4079], ["N", 0.6667, 0.3333, 0.4079], ["N", 0.8333, 0.6667, 0.4079], ["N", 0.8333, 0.1667, 0.4079], ["Ga", 0.0, 0.5, 0.3672], ["Ga", 0.1667, 0.8333, 0.3672], ["Ga", 0.0, 0.0, 0.3672], ["Ga", 0.1667, 0.3333, 0.3672], ["Ga", 0.3333, 0.6667, 0.3672], ["Ga", 0.3333, 0.1667, 0.3672], ["Ga", 0.5, 0.5, 0.3672], ["Ga", 0.6667, 0.8333, 0.3672], ["Ga", 0.5, 0.0, 0.3672], ["Ga", 0.6667, 0.3333, 0.3672], ["Ga", 0.8333, 0.6667, 0.3672], ["Ga", 0.8333, 0.1667, 0.3672], ["N", 0.1667, 0.6667, 0.3539], ["N", 0.3333, 1.0, 0.3539], ["N", 0.1667, 0.1667, 0.3539], ["N", 0.3333, 0.5, 0.3539], ["N", 0.5, 0.8333, 0.3539], ["N", 0.5, 0.3333, 0.3539], ["N", 0.6667, 0.6667, 0.3539], ["N", 0.8333, 1.0, 0.3539], ["N", 0.6667, 0.1667, 0.3539], ["N", 0.8333, 0.5, 0.3539], ["N", 0.0, 0.8333, 0.3539], ["N", 1.0, 0.3333, 0.3539], ["H", 0.3333, 1.0, 0.3327], ["H", 0.1667, 0.1667, 0.3327], ["H", 0.3333, 0.5, 0.3327], ["H", 0.5, 0.8333, 0.3327], ["H", 0.6667, 0.6667, 0.3327], ["H", 0.6667, 0.1667, 0.3327], ["H", 0.8333, 0.5, 0.3327], ["H", 0.0, 0.8333, 0.3327], ["H", 1.0, 0.3333, 0.3327], ["Ga", 0.9927, 0.4932, 0.9988], ["Ga", 0.1612, 0.828, 0.008], ["Ga", 0.9945, 0.9949, 0.0012], ["Ga", 0.1655, 0.3286, 0.0002], ["Ga", 0.3318, 0.661, 0.0006], ["Ga", 0.3268, 0.1601, 0.0006], ["Ga", 0.4984, 0.4959, 0.0022], ["Ga", 0.6591, 0.8248, 0.9977], ["Ga", 0.4961, 0.9937, 0.0004], ["Ga", 0.664, 0.3316, 0.9983], ["Ga", 0.8294, 0.6629, 0.9971], ["Ga", 0.8317, 0.1638, 0.007], ["N", 0.1623, 0.6601, 0.0129], ["N", 0.3316, 0.9952, 0.0138], ["N", 0.1608, 0.1606, 0.0143], ["N", 0.3286, 0.4939, 0.0143], ["N", 0.4977, 0.8301, 0.0134], ["N", 0.4963, 0.3254, 0.0131], ["N", 0.6662, 0.6657, 0.0136], ["N", 0.8259, 0.9929, 0.013], ["N", 0.6632, 0.1636, 0.0127], ["N", 0.8287, 0.4966, 0.0126], ["N", 0.9958, 0.8304, 0.0142], ["N", 0.9992, 0.3305, 0.0138], ["Ga", 0.1664, 0.6638, 0.0547], ["Ga", 0.3347, 0.0013, 0.0551], ["Ga", 0.1662, 0.1664, 0.0544], ["Ga", 0.333, 0.4991, 0.0544], ["Ga", 0.5006, 0.8327, 0.0539], ["Ga", 0.5001, 0.3327, 0.0539], ["Ga", 0.6674, 0.6671, 0.0537], ["Ga", 0.8319, 0.9971, 0.0547], ["Ga", 0.665, 0.1672, 0.0545], ["Ga", 0.8325, 0.5002, 0.0532], ["Ga", 0.9972, 0.8324, 0.055], ["Ga", 0.0019, 0.3348, 0.0548], ["N", 0.0, 0.5, 0.0673], ["N", 0.1667, 0.8333, 0.0673], ["N", 0.0, 0.0, 0.0673], ["N", 0.1667, 0.3333, 0.0673], ["N", 0.3333, 0.6667, 0.0673], ["N", 0.3333, 0.1667, 0.0673], ["N", 0.5, 0.5, 0.0673], ["N", 0.6667, 0.8333, 0.0673], ["N", 0.5, 0.0, 0.0673], ["N", 0.6667, 0.3333, 0.0673], ["N", 0.8333, 0.6667, 0.0673], ["N", 0.8333, 0.1667, 0.0673], ["Ga", 0.0, 0.5, 0.1079], ["Ga", 0.1667, 0.8333, 0.1079], ["Ga", 0.0, 0.0, 0.1079], ["Ga", 0.1667, 0.3333, 0.1079], ["Ga", 0.3333, 0.6667, 0.1079], ["Ga", 0.3333, 0.1667, 0.1079], ["Ga", 0.5, 0.5, 0.1079], ["Ga", 0.6667, 0.8333, 0.1079], ["Ga", 0.5, 0.0, 0.1079], ["Ga", 0.6667, 0.3333, 0.1079], ["Ga", 0.8333, 0.6667, 0.1079], ["Ga", 0.8333, 0.1667, 0.1079], ["N", 0.1667, 0.6667, 0.1213], ["N", 0.3333, 1.0, 0.1213], ["N", 0.1667, 0.1667, 0.1213], ["N", 0.3333, 0.5, 0.1213], ["N", 0.5, 0.8333, 0.1213], ["N", 0.5, 0.3333, 0.1213], ["N", 0.6667, 0.6667, 0.1213], ["N", 0.8333, 1.0, 0.1213], ["N", 0.6667, 0.1667, 0.1213], ["N", 0.8333, 0.5, 0.1213], ["N", 0.0, 0.8333, 0.1213], ["N", 1.0, 0.3333, 0.1213], ["Ga", 0.1667, 0.6667, 0.1619], ["Ga", 0.3333, 1.0, 0.1619], ["Ga", 0.1667, 0.1667, 0.1619], ["Ga", 0.3333, 0.5, 0.1619], ["Ga", 0.5, 0.8333, 0.1619], ["Ga", 0.5, 0.3333, 0.1619], ["Ga", 0.6667, 0.6667, 0.1619], ["Ga", 0.8333, 1.0, 0.1619], ["Ga", 0.6667, 0.1667, 0.1619], ["Ga", 0.8333, 0.5, 0.1619], ["Ga", 0.0, 0.8333, 0.1619], ["Ga", 1.0, 0.3333, 0.1619], ["N", 0.0, 0.5, 0.1752], ["N", 0.1667, 0.8333, 0.1752], ["N", 0.0, 0.0, 0.1752], ["N", 0.1667, 0.3333, 0.1752], ["N", 0.3333, 0.6667, 0.1752], ["N", 0.3333, 0.1667, 0.1752], ["N", 0.5, 0.5, 0.1752], ["N", 0.6667, 0.8333, 0.1752], ["N", 0.5, 0.0, 0.1752], ["N", 0.6667, 0.3333, 0.1752], ["N", 0.8333, 0.6667, 0.1752], ["N", 0.8333, 0.1667, 0.1752], ["Ga", 0.0, 0.5, 0.2159], ["Ga", 0.1667, 0.8333, 0.2159], ["Ga", 0.0, 0.0, 0.2159], ["Ga", 0.1667, 0.3333, 0.2159], ["Ga", 0.3333, 0.6667, 0.2159], ["Ga", 0.3333, 0.1667, 0.2159], ["Ga", 0.5, 0.5, 0.2159], ["Ga", 0.6667, 0.8333, 0.2159], ["Ga", 0.5, 0.0, 0.2159], ["Ga", 0.6667, 0.3333, 0.2159], ["Ga", 0.8333, 0.6667, 0.2159], ["Ga", 0.8333, 0.1667, 0.2159], ["N", 0.1667, 0.6667, 0.2292], ["N", 0.3333, 1.0, 0.2292], ["N", 0.1667, 0.1667, 0.2292], ["N", 0.3333, 0.5, 0.2292], ["N", 0.5, 0.8333, 0.2292], ["N", 0.5, 0.3333, 0.2292], ["N", 0.6667, 0.6667, 0.2292], ["N", 0.8333, 1.0, 0.2292], ["N", 0.6667, 0.1667, 0.2292], ["N", 0.8333, 0.5, 0.2292], ["N", 0.0, 0.8333, 0.2292], ["N", 1.0, 0.3333, 0.2292], ["H", 0.3333, 1.0, 0.2504], ["H", 0.1667, 0.1667, 0.2504], ["H", 0.3333, 0.5, 0.2504], ["H", 0.5, 0.8333, 0.2504], ["H", 0.6667, 0.6667, 0.2504], ["H", 0.6667, 0.1667, 0.2504], ["H", 0.8333, 0.5, 0.2504], ["H", 0.0, 0.8333, 0.2504], ["H", 1.0, 0.3333, 0.2504], ["O", 0.5663, 0.9305, 0.7319], ["La", 0.624, 0.0367, 0.8151], ["O", 0.3835, 0.0224, 0.6809], ["Al", 0.6287, 0.4765, 0.6832], ["O", 0.8589, 0.8595, 0.9105], ["N", 0.6927, 0.1691, 0.672], ["La", 0.9793, 0.6886, 0.653], ["Al", 0.4648, 0.7191, 0.8901], ["O", 0.8545, 0.1922, 0.6197], ["Al", 0.5213, 0.0139, 0.6663], ["La", 0.1534, 0.3576, 0.7067], ["N", 0.8541, 0.6925, 0.9594], ["Al", 0.8343, 0.8348, 0.946], ["Al", 0.703, 0.1834, 0.6344], ["N", 0.652, 0.8165, 0.9569], ["O", 0.59, 0.4926, 0.7173], ["O", 0.4949, 0.1576, 0.9138], ["Al", 0.4878, 0.6384, 0.9478], ["La", 0.0645, 0.3642, 0.7926], ["La", 0.4059, 0.3268, 0.808], ["N", 0.5404, 0.0021, 0.6257], ["O", 0.1561, 0.8386, 0.8144], ["O", 0.0511, 0.2419, 0.7493], ["Al", 0.4704, 0.6471, 0.829], ["O", 0.0371, 0.4242, 0.8389], ["Al", 0.2598, 0.9354, 0.7869], ["O", 0.9871, 0.4681, 0.9618], ["N", 0.0253, 0.326, 0.8934], ["O", 0.3394, 0.6692, 0.6198], ["La", 0.8697, 0.5371, 0.9298], ["O", 0.0346, 0.535, 0.6221], ["La", 0.7211, 0.6788, 0.8757], ["O", 0.1966, 0.1648, 0.9164], ["Al", 0.7806, 0.3279, 0.6936], ["O", 0.3566, 0.2588, 0.8674], ["O", 0.8313, 0.6019, 0.749], ["O", 0.1588, 0.2452, 0.8175], ["O", 0.4722, 0.8247, 0.6695], ["O", 0.2021, 0.5515, 0.6696], ["O", 0.0302, 0.0617, 0.6205], ["O", 0.3629, 0.2001, 0.6182], ["O", 0.6658, 0.6411, 0.6688], ["O", 0.3489, 0.6558, 0.9631], ["O", 0.7092, 0.0918, 0.9298], ["O", 0.8467, 0.5162, 0.808], ["La", 0.8545, 0.0635, 0.8926], ["La", 0.6351, 0.74, 0.715], ["Al", 0.9868, 0.0254, 0.6902], ["O", 0.0061, 0.893, 0.6737], ["La", 0.2093, 0.3777, 0.8608], ["O", 0.9808, 0.9991, 0.9619], ["La", 0.6049, 0.2814, 0.8706], ["O", 0.0093, 0.1719, 0.6701], ["Al", 0.519, 0.3362, 0.631], ["O", 0.6062, 0.6861, 0.759], ["O", 0.8257, 0.6842, 0.6199], ["O", 0.3692, 0.6389, 0.8592], ["O", 0.212, 0.957, 0.8801], ["O", 0.8654, 0.9703, 0.7174], ["O", 0.581, 0.2497, 0.8227], ["O", 0.7613, 0.1777, 0.8605], ["Al", 0.3253, 0.6918, 0.6906], ["La", 0.3992, 0.9904, 0.7287], ["O", 0.0554, 0.0988, 0.8673], ["O", 0.6388, 0.8294, 0.8784], ["La", 0.4463, 0.3521, 0.9267], ["O", 0.4497, 0.8382, 0.9138], ["O", 0.4216, 0.9477, 0.7813], ["O", 0.6501, 0.4673, 0.9029], ["O", 0.4952, 0.334, 0.6661], ["Al", 0.7178, 0.3465, 0.7969], ["O", 0.1598, 0.3015, 0.9623], ["La", 0.4191, 0.7171, 0.7706], ["O", 0.6318, 0.7905, 0.6209], ["La", 0.2328, 0.0652, 0.656], ["O", 0.2891, 0.13, 0.9635], ["N", 0.7842, 0.2274, 0.785], ["O", 0.2414, 0.7654, 0.7087], ["La", 0.7516, 0.6825, 0.7931], ["N", 0.5699, 0.81, 0.8099], ["O", 0.6569, 0.3139, 0.9598], ["Al", 0.1448, 0.1426, 0.9507], ["O", 0.259, 0.0968, 0.7886], ["O", 0.158, 0.1294, 0.7061], ["O", 0.5015, 0.5035, 0.9645], ["O", 0.6829, 0.297, 0.7258], ["O", 0.9182, 0.9207, 0.787], ["La", 0.0602, 0.9901, 0.8256], ["O", 0.1563, 0.5714, 0.768], ["Al", 0.6673, 0.66, 0.6332], ["La", 0.0168, 0.6391, 0.8395], ["La", 0.0456, 0.6351, 0.7387], ["O", 0.1615, 0.8568, 0.6251], ["O", 0.852, 0.4603, 0.8739], ["La", 0.2686, 0.8962, 0.9191], ["O", 0.7949, 0.4834, 0.6796], ["Al", 0.4944, 0.8176, 0.6326], ["O", 0.4974, 0.9975, 0.9614], ["O", 0.5702, 0.559, 0.8348], ["O", 0.6615, 0.3115, 0.6198], ["O", 0.9436, 0.3635, 0.7096], ["N", 0.425, 0.5666, 0.9129], ["Al", 0.916, 0.3449, 0.867], ["O", 0.1505, 0.3579, 0.6223], ["O", 0.1746, 0.8796, 0.7535], ["O", 0.6046, 0.3881, 0.7755], ["O", 0.5409, 0.4977, 0.6182], ["O", 0.3765, 0.6058, 0.7143], ["O", 0.8883, 0.7593, 0.8411], ["Al", 0.6008, 0.16, 0.9408], ["La", 0.1589, 0.4856, 0.93], ["Al", 0.0035, 0.1912, 0.6345], ["O", 0.3416, 0.5184, 0.8055], ["Al", 0.6746, 0.4425, 0.7415], ["O", 0.1105, 0.6678, 0.9166], ["La", 0.7918, 0.1466, 0.7395], ["Al", 0.5802, 0.92, 0.94], ["La", 0.0687, 0.0347, 0.7516], ["Al", 0.2067, 0.1109, 0.8826], ["Al", 0.1806, 0.5263, 0.6342]]}, "structure_after_r2scan": {"lattice_angstrom": [[9.567, 5.524, 0.0], [-9.567, 5.524, 0.0], [0.0, 0.0, 48.118]], "sites_fractional": [["Ga", 0.0034, 0.5054, 0.5838], ["Ga", 0.1688, 0.839, 0.5873], ["Ga", 0.0048, 0.0057, 0.5841], ["Ga", 0.1683, 0.3354, 0.5829], ["Ga", 0.3337, 0.6688, 0.5804], ["Ga", 0.3353, 0.1686, 0.5808], ["Ga", 0.5046, 0.5007, 0.5802], ["Ga", 0.6668, 0.8331, 0.582], ["Ga", 0.5024, 0.003, 0.5864], ["Ga", 0.6706, 0.3339, 0.5809], ["Ga", 0.8375, 0.6722, 0.5827], ["Ga", 0.8373, 0.1698, 0.5808], ["N", 0.1683, 0.6732, 0.5699], ["N", 0.3364, 0.0001, 0.5708], ["N", 0.1699, 0.1719, 0.5689], ["N", 0.3358, 0.5007, 0.5697], ["N", 0.5018, 0.8368, 0.5698], ["N", 0.5049, 0.3349, 0.5679], ["N", 0.6702, 0.6699, 0.5686], ["N", 0.8338, 0.9998, 0.57], ["N", 0.668, 0.1656, 0.5693], ["N", 0.8368, 0.5039, 0.5702], ["N", 0.0042, 0.8391, 0.5706], ["N", 0.0036, 0.3387, 0.5691], ["Ga", 0.1661, 0.6684, 0.5295], ["Ga", 0.3335, 0.9985, 0.5301], ["Ga", 0.1667, 0.1674, 0.5289], ["Ga", 0.333, 0.4994, 0.5288], ["Ga", 0.5006, 0.8349, 0.5293], ["Ga", 0.5005, 0.333, 0.5282], ["Ga", 0.6678, 0.6675, 0.5286], ["Ga", 0.8338, 0.9996, 0.5293], ["Ga", 0.6657, 0.1653, 0.5291], ["Ga", 0.8343, 0.5009, 0.5293], ["Ga", 0.0017, 0.8348, 0.53], ["Ga", 0.0009, 0.3348, 0.529], ["N", 0.0, 0.5, 0.5158], ["N", 0.1667, 0.8333, 0.5158], ["N", 0.0, 0.0, 0.5158], ["N", 0.1667, 0.3333, 0.5158], ["N", 0.3333, 0.6667, 0.5158], ["N", 0.3333, 0.1667, 0.5158], ["N", 0.5, 0.5, 0.5158], ["N", 0.6667, 0.8333, 0.5158], ["N", 0.5, 0.0, 0.5158], ["N", 0.6667, 0.3333, 0.5158], ["N", 0.8333, 0.6667, 0.5158], ["N", 0.8333, 0.1667, 0.5158], ["Ga", 0.0, 0.5, 0.4751], ["Ga", 0.1667, 0.8333, 0.4751], ["Ga", 0.0, 0.0, 0.4751], ["Ga", 0.1667, 0.3333, 0.4751], ["Ga", 0.3333, 0.6667, 0.4751], ["Ga", 0.3333, 0.1667, 0.4751], ["Ga", 0.5, 0.5, 0.4751], ["Ga", 0.6667, 0.8333, 0.4751], ["Ga", 0.5, 0.0, 0.4751], ["Ga", 0.6667, 0.3333, 0.4751], ["Ga", 0.8333, 0.6667, 0.4751], ["Ga", 0.8333, 0.1667, 0.4751], ["N", 0.1667, 0.6667, 0.4618], ["N", 0.3333, 1.0, 0.4618], ["N", 0.1667, 0.1667, 0.4618], ["N", 0.3333, 0.5, 0.4618], ["N", 0.5, 0.8333, 0.4618], ["N", 0.5, 0.3333, 0.4618], ["N", 0.6667, 0.6667, 0.4618], ["N", 0.8333, 1.0, 0.4618], ["N", 0.6667, 0.1667, 0.4618], ["N", 0.8333, 0.5, 0.4618], ["N", 0.0, 0.8333, 0.4618], ["N", 1.0, 0.3333, 0.4618], ["Ga", 0.1667, 0.6667, 0.4212], ["Ga", 0.3333, 1.0, 0.4212], ["Ga", 0.1667, 0.1667, 0.4212], ["Ga", 0.3333, 0.5, 0.4212], ["Ga", 0.5, 0.8333, 0.4212], ["Ga", 0.5, 0.3333, 0.4212], ["Ga", 0.6667, 0.6667, 0.4212], ["Ga", 0.8333, 1.0, 0.4212], ["Ga", 0.6667, 0.1667, 0.4212], ["Ga", 0.8333, 0.5, 0.4212], ["Ga", 0.0, 0.8333, 0.4212], ["Ga", 1.0, 0.3333, 0.4212], ["N", 0.0, 0.5, 0.4079], ["N", 0.1667, 0.8333, 0.4079], ["N", 0.0, 0.0, 0.4079], ["N", 0.1667, 0.3333, 0.4079], ["N", 0.3333, 0.6667, 0.4079], ["N", 0.3333, 0.1667, 0.4079], ["N", 0.5, 0.5, 0.4079], ["N", 0.6667, 0.8333, 0.4079], ["N", 0.5, 0.0, 0.4079], ["N", 0.6667, 0.3333, 0.4079], ["N", 0.8333, 0.6667, 0.4079], ["N", 0.8333, 0.1667, 0.4079], ["Ga", 0.0, 0.5, 0.3672], ["Ga", 0.1667, 0.8333, 0.3672], ["Ga", 0.0, 0.0, 0.3672], ["Ga", 0.1667, 0.3333, 0.3672], ["Ga", 0.3333, 0.6667, 0.3672], ["Ga", 0.3333, 0.1667, 0.3672], ["Ga", 0.5, 0.5, 0.3672], ["Ga", 0.6667, 0.8333, 0.3672], ["Ga", 0.5, 0.0, 0.3672], ["Ga", 0.6667, 0.3333, 0.3672], ["Ga", 0.8333, 0.6667, 0.3672], ["Ga", 0.8333, 0.1667, 0.3672], ["N", 0.1667, 0.6667, 0.3539], ["N", 0.3333, 1.0, 0.3539], ["N", 0.1667, 0.1667, 0.3539], ["N", 0.3333, 0.5, 0.3539], ["N", 0.5, 0.8333, 0.3539], ["N", 0.5, 0.3333, 0.3539], ["N", 0.6667, 0.6667, 0.3539], ["N", 0.8333, 1.0, 0.3539], ["N", 0.6667, 0.1667, 0.3539], ["N", 0.8333, 0.5, 0.3539], ["N", 0.0, 0.8333, 0.3539], ["N", 1.0, 0.3333, 0.3539], ["H", 0.3333, 1.0, 0.3327], ["H", 0.1667, 0.1667, 0.3327], ["H", 0.3333, 0.5, 0.3327], ["H", 0.5, 0.8333, 0.3327], ["H", 0.6667, 0.6667, 0.3327], ["H", 0.6667, 0.1667, 0.3327], ["H", 0.8333, 0.5, 0.3327], ["H", 0.0, 0.8333, 0.3327], ["H", 1.0, 0.3333, 0.3327], ["Ga", 0.9931, 0.4948, 0.9982], ["Ga", 0.1616, 0.8301, 0.0064], ["Ga", 0.9959, 0.9972, 0.001], ["Ga", 0.1672, 0.3308, 0.9996], ["Ga", 0.3331, 0.663, 0.0004], ["Ga", 0.3278, 0.1615, 0.0002], ["Ga", 0.4991, 0.4977, 0.0017], ["Ga", 0.6597, 0.8265, 0.9974], ["Ga", 0.4971, 0.9956, 0.0002], ["Ga", 0.6654, 0.3339, 0.998], ["Ga", 0.8301, 0.6655, 0.9969], ["Ga", 0.8328, 0.1655, 0.0059], ["N", 0.1631, 0.6623, 0.0127], ["N", 0.3324, 0.9965, 0.0138], ["N", 0.162, 0.1628, 0.0143], ["N", 0.3295, 0.4956, 0.0144], ["N", 0.4988, 0.8323, 0.0135], ["N", 0.4971, 0.3272, 0.013], ["N", 0.6662, 0.6672, 0.0137], ["N", 0.8269, 0.9949, 0.0131], ["N", 0.6645, 0.1654, 0.0129], ["N", 0.8298, 0.4984, 0.0126], ["N", 0.9974, 0.833, 0.0143], ["N", 0.0002, 0.3319, 0.0135], ["Ga", 0.1663, 0.6644, 0.0541], ["Ga", 0.3344, 0.001, 0.0546], ["Ga", 0.1662, 0.1667, 0.0541], ["Ga", 0.333, 0.4991, 0.0541], ["Ga", 0.5007, 0.8331, 0.0536], ["Ga", 0.5001, 0.3329, 0.0535], ["Ga", 0.6673, 0.6673, 0.0535], ["Ga", 0.8317, 0.9975, 0.0542], ["Ga", 0.6653, 0.1674, 0.0541], ["Ga", 0.8325, 0.5004, 0.0529], ["Ga", 0.9977, 0.8327, 0.0546], ["Ga", 0.0019, 0.3348, 0.0542], ["N", 0.0, 0.5, 0.0673], ["N", 0.1667, 0.8333, 0.0673], ["N", 0.0, 0.0, 0.0673], ["N", 0.1667, 0.3333, 0.0673], ["N", 0.3333, 0.6667, 0.0673], ["N", 0.3333, 0.1667, 0.0673], ["N", 0.5, 0.5, 0.0673], ["N", 0.6667, 0.8333, 0.0673], ["N", 0.5, 0.0, 0.0673], ["N", 0.6667, 0.3333, 0.0673], ["N", 0.8333, 0.6667, 0.0673], ["N", 0.8333, 0.1667, 0.0673], ["Ga", 0.0, 0.5, 0.1079], ["Ga", 0.1667, 0.8333, 0.1079], ["Ga", 0.0, 0.0, 0.1079], ["Ga", 0.1667, 0.3333, 0.1079], ["Ga", 0.3333, 0.6667, 0.1079], ["Ga", 0.3333, 0.1667, 0.1079], ["Ga", 0.5, 0.5, 0.1079], ["Ga", 0.6667, 0.8333, 0.1079], ["Ga", 0.5, 0.0, 0.1079], ["Ga", 0.6667, 0.3333, 0.1079], ["Ga", 0.8333, 0.6667, 0.1079], ["Ga", 0.8333, 0.1667, 0.1079], ["N", 0.1667, 0.6667, 0.1213], ["N", 0.3333, 1.0, 0.1213], ["N", 0.1667, 0.1667, 0.1213], ["N", 0.3333, 0.5, 0.1213], ["N", 0.5, 0.8333, 0.1213], ["N", 0.5, 0.3333, 0.1213], ["N", 0.6667, 0.6667, 0.1213], ["N", 0.8333, 1.0, 0.1213], ["N", 0.6667, 0.1667, 0.1213], ["N", 0.8333, 0.5, 0.1213], ["N", 0.0, 0.8333, 0.1213], ["N", 1.0, 0.3333, 0.1213], ["Ga", 0.1667, 0.6667, 0.1619], ["Ga", 0.3333, 1.0, 0.1619], ["Ga", 0.1667, 0.1667, 0.1619], ["Ga", 0.3333, 0.5, 0.1619], ["Ga", 0.5, 0.8333, 0.1619], ["Ga", 0.5, 0.3333, 0.1619], ["Ga", 0.6667, 0.6667, 0.1619], ["Ga", 0.8333, 1.0, 0.1619], ["Ga", 0.6667, 0.1667, 0.1619], ["Ga", 0.8333, 0.5, 0.1619], ["Ga", 0.0, 0.8333, 0.1619], ["Ga", 1.0, 0.3333, 0.1619], ["N", 0.0, 0.5, 0.1752], ["N", 0.1667, 0.8333, 0.1752], ["N", 0.0, 0.0, 0.1752], ["N", 0.1667, 0.3333, 0.1752], ["N", 0.3333, 0.6667, 0.1752], ["N", 0.3333, 0.1667, 0.1752], ["N", 0.5, 0.5, 0.1752], ["N", 0.6667, 0.8333, 0.1752], ["N", 0.5, 0.0, 0.1752], ["N", 0.6667, 0.3333, 0.1752], ["N", 0.8333, 0.6667, 0.1752], ["N", 0.8333, 0.1667, 0.1752], ["Ga", 0.0, 0.5, 0.2159], ["Ga", 0.1667, 0.8333, 0.2159], ["Ga", 0.0, 0.0, 0.2159], ["Ga", 0.1667, 0.3333, 0.2159], ["Ga", 0.3333, 0.6667, 0.2159], ["Ga", 0.3333, 0.1667, 0.2159], ["Ga", 0.5, 0.5, 0.2159], ["Ga", 0.6667, 0.8333, 0.2159], ["Ga", 0.5, 0.0, 0.2159], ["Ga", 0.6667, 0.3333, 0.2159], ["Ga", 0.8333, 0.6667, 0.2159], ["Ga", 0.8333, 0.1667, 0.2159], ["N", 0.1667, 0.6667, 0.2292], ["N", 0.3333, 1.0, 0.2292], ["N", 0.1667, 0.1667, 0.2292], ["N", 0.3333, 0.5, 0.2292], ["N", 0.5, 0.8333, 0.2292], ["N", 0.5, 0.3333, 0.2292], ["N", 0.6667, 0.6667, 0.2292], ["N", 0.8333, 1.0, 0.2292], ["N", 0.6667, 0.1667, 0.2292], ["N", 0.8333, 0.5, 0.2292], ["N", 0.0, 0.8333, 0.2292], ["N", 1.0, 0.3333, 0.2292], ["H", 0.3333, 1.0, 0.2504], ["H", 0.1667, 0.1667, 0.2504], ["H", 0.3333, 0.5, 0.2504], ["H", 0.5, 0.8333, 0.2504], ["H", 0.6667, 0.6667, 0.2504], ["H", 0.6667, 0.1667, 0.2504], ["H", 0.8333, 0.5, 0.2504], ["H", 0.0, 0.8333, 0.2504], ["H", 1.0, 0.3333, 0.2504], ["O", 0.5502, 0.9226, 0.7299], ["La", 0.6104, 0.0316, 0.8154], ["O", 0.3757, 0.0171, 0.6796], ["Al", 0.6164, 0.4719, 0.6833], ["O", 0.8622, 0.8652, 0.9107], ["N", 0.6851, 0.1641, 0.6721], ["La", 0.9835, 0.6888, 0.655], ["Al", 0.4684, 0.7278, 0.8901], ["O", 0.8493, 0.1896, 0.6197], ["Al", 0.5157, 0.008, 0.6667], ["La", 0.1416, 0.3562, 0.7076], ["N", 0.8575, 0.6985, 0.9596], ["Al", 0.8366, 0.8402, 0.9459], ["Al", 0.6967, 0.178, 0.6348], ["N", 0.6539, 0.8213, 0.9571], ["O", 0.572, 0.4835, 0.7169], ["O", 0.4988, 0.1642, 0.9135], ["Al", 0.4908, 0.6432, 0.9477], ["La", 0.0464, 0.3572, 0.7925], ["La", 0.4, 0.3283, 0.8075], ["N", 0.5375, 0.9963, 0.6255], ["O", 0.1597, 0.8438, 0.8151], ["O", 0.0397, 0.2382, 0.7492], ["Al", 0.4681, 0.6515, 0.8297], ["O", 0.03, 0.426, 0.8389], ["Al", 0.2557, 0.9366, 0.7866], ["O", 0.9866, 0.4701, 0.9614], ["N", 0.0279, 0.3368, 0.8941], ["O", 0.335, 0.6643, 0.6195], ["La", 0.8724, 0.5436, 0.9286], ["O", 0.0306, 0.5319, 0.6216], ["La", 0.7222, 0.6849, 0.8755], ["O", 0.1963, 0.1637, 0.9165], ["Al", 0.7696, 0.3242, 0.6934], ["O", 0.3558, 0.2679, 0.8682], ["O", 0.8173, 0.5983, 0.7472], ["O", 0.1512, 0.2448, 0.8165], ["O", 0.4624, 0.8179, 0.6696], ["O", 0.1917, 0.5474, 0.6692], ["O", 0.0241, 0.06, 0.62], ["O", 0.3575, 0.1978, 0.6179], ["O", 0.6513, 0.6357, 0.669], ["O", 0.3524, 0.6594, 0.9634], ["O", 0.7124, 0.0968, 0.9309], ["O", 0.8389, 0.5135, 0.8058], ["La", 0.855, 0.0711, 0.8924], ["La", 0.6208, 0.7358, 0.7151], ["Al", 0.9784, 0.0211, 0.6904], ["O", 0.9985, 0.8908, 0.673], ["La", 0.2073, 0.3834, 0.859], ["O", 0.9814, 0.0048, 0.9622], ["La", 0.607, 0.2909, 0.8697], ["O", 0.0023, 0.1678, 0.67], ["Al", 0.5136, 0.3317, 0.6312], ["O", 0.5916, 0.6802, 0.7589], ["O", 0.8243, 0.6809, 0.6208], ["O", 0.3697, 0.6472, 0.8598], ["O", 0.2125, 0.966, 0.8787], ["O", 0.8557, 0.9645, 0.7172], ["O", 0.5744, 0.2538, 0.8226], ["O", 0.7609, 0.1891, 0.8624], ["Al", 0.3107, 0.6881, 0.6906], ["La", 0.3855, 0.9853, 0.728], ["O", 0.0553, 0.1065, 0.8673], ["O", 0.6413, 0.8404, 0.8783], ["La", 0.4458, 0.359, 0.9252], ["O", 0.4511, 0.8451, 0.914], ["O", 0.4152, 0.9454, 0.7804], ["O", 0.652, 0.4753, 0.9032], ["O", 0.4838, 0.3289, 0.6659], ["Al", 0.7076, 0.3431, 0.7959], ["O", 0.1642, 0.3055, 0.9619], ["La", 0.405, 0.712, 0.7715], ["O", 0.6275, 0.7855, 0.6207], ["La", 0.2286, 0.0693, 0.6573], ["O", 0.2866, 0.1268, 0.9636], ["N", 0.7734, 0.2225, 0.7846], ["O", 0.2183, 0.7592, 0.7061], ["La", 0.7405, 0.6851, 0.7933], ["N", 0.5641, 0.8115, 0.8097], ["O", 0.6593, 0.3179, 0.9599], ["Al", 0.1459, 0.1449, 0.9506], ["O", 0.2557, 0.0976, 0.788], ["O", 0.1512, 0.1244, 0.7055], ["O", 0.5021, 0.5069, 0.9644], ["O", 0.6693, 0.2927, 0.7251], ["O", 0.9164, 0.9186, 0.7874], ["La", 0.0603, 0.9917, 0.8261], ["O", 0.1452, 0.5679, 0.7687], ["Al", 0.665, 0.6568, 0.6337], ["La", 0.0095, 0.6381, 0.8368], ["La", 0.0326, 0.6322, 0.7394], ["O", 0.1569, 0.8532, 0.6249], ["O", 0.856, 0.4733, 0.8744], ["La", 0.2709, 0.9085, 0.9179], ["O", 0.7823, 0.4787, 0.6788], ["Al", 0.4894, 0.8117, 0.6331], ["O", 0.499, 0.0027, 0.9616], ["O", 0.5691, 0.5652, 0.8354], ["O", 0.654, 0.3047, 0.6196], ["O", 0.9324, 0.3618, 0.7093], ["N", 0.4314, 0.5752, 0.9127], ["Al", 0.9171, 0.3549, 0.8681], ["O", 0.1456, 0.3545, 0.622], ["O", 0.1668, 0.8766, 0.7537], ["O", 0.5932, 0.3836, 0.7749], ["O", 0.5404, 0.4948, 0.6179], ["O", 0.3582, 0.6012, 0.7146], ["O", 0.8853, 0.7619, 0.8405], ["Al", 0.6025, 0.1648, 0.9407], ["La", 0.163, 0.495, 0.9293], ["Al", 0.9975, 0.188, 0.6347], ["O", 0.3369, 0.5199, 0.8074], ["Al", 0.661, 0.438, 0.741], ["O", 0.1132, 0.6778, 0.9175], ["La", 0.7775, 0.1402, 0.7395], ["Al", 0.5815, 0.9247, 0.94], ["La", 0.0629, 0.0354, 0.7521], ["Al", 0.2062, 0.1185, 0.8823], ["Al", 0.1754, 0.5225, 0.6341]]}, "definitions": "The barrier for holes is the channel's valence edge less the insulator's, and that for electrons is the insulator's conduction edge less the channel's. By our own rule, the glass's valence edge passes over one filled level for every 20 anions, which in oxides usually puts it 0.2 to 0.7 eV under the highest, and with nitrogen can put it further. Its conduction edge passes over up to as many empty levels that are spread over fewer than ten atoms.", "run_times": ["r²SCAN and HSE06 on the channel's crystal (4 atoms): 11 s on 16 vCPUs (Intel Xeon).", "melt, quench and vibrations of the glass with PET-MAD, 6 runs (107 atoms): 2,384 to 3,358 s each on 4 vCPUs (AMD EPYC).", "r²SCAN relaxation of the glass in the DFT code, 6 runs (107 atoms): 308 to 1,019 s each on 16 vCPUs (AMD EPYC, Intel Xeon).", "levels of the glass in the DFT code, once with HSE06 and twice with dielectric-dependent PBE0, 6 runs (107 atoms): 234 to 487 s each on 16 vCPUs (AMD EPYC, Intel Xeon).", "melt and quench of the insulator on the channel with PET-MAD, 10 runs (288 atoms): 807 to 1,651 s each on 16 vCPUs (AMD EPYC, Intel Xeon).", "r²SCAN relaxation of the stack in the DFT code, 10 runs (378 atoms): 453 to 1,351 s each on 16 vCPUs (AMD EPYC, Intel Xeon)."]}